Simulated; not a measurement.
{"formula": "Mn8Sn2B3", "space_group": "Pmmn", "property": "magnetic moments under pressure", "method": {"name": "r²SCAN, from cells of slightly less and more volume with the shape and atoms relaxed, at 0 K", "program": "dft", "known_error": "In our tests of r²SCAN on three strongly magnetic metals, the net moment's fall with pressure was within 12% of the measured one in two of them, but three times too small in YFe₂, and in 29 crystals whose d ln m/d ln V was 1 or more, another meta-GGA found no magnetic order in half, and typically differed by a factor of two in the rest."}, "notes": ["r²SCAN can give V, Cr or Mn moments that are too large, or that the real metal lacks, and may then make it far too soft. In one test, on ten metals in which a third or more of the atoms were of those elements and had at least 1 μB, three bulk moduli were 24 to 43% below the measured ones, and the rest within 18%.", "The values leave out spin–orbit coupling.", "The remaining notes are on the crystal's structure and ground state.", "r²SCAN can give a metal moments that are too large, or that the real one lacks, and can choose the wrong order.", "r²SCAN's large moments on Mn made several metals' volumes over 5% too large in our tests."], "values": {"log_moment_slope_with_log_volume": 0.82, "hydrostatic_bulk_modulus_GPa": 107}, "structure": {"origin_choice": 2, "cell": {"a": 3.06, "b": 15.692, "c": 6.969}, "sites": [["Mn", "2a", 0.25, 0.25, 0.1124], ["Mn", "2b", 0.25, 0.75, 0.2943], ["Mn", "4e", 0.25, 0.0351, 0.2444], ["Mn", "4e", 0.25, 0.1061, 0.6303], ["Mn", "4e", 0.25, 0.6661, 0.64], ["Sn", "4e", 0.25, 0.6163, 0.0358], ["B", "2a", 0.25, 0.25, 0.4858], ["B", "4e", 0.25, 0.5298, 0.5284]], "relaxed_in": "r²SCAN", "starting_structure": "a guess, made by putting other elements into a known structure and scaling its cell"}, "ground_state": {"method": "r²SCAN", "program": "dft", "energy_above_hull_meV_per_atom": 78, "magnetic_order": "antiferromagnetic"}, "notes_on_the_results": {"notes": ["With 2% less and more volume (steps of 0.02 in ln V), and the shape and atoms relaxed, in the same magnetic order, the pressure changes by +2.24 and −2.05 GPa, which is a bulk modulus of 107 GPa. Each 1% of volume changes a by 0.29%, b by 0.34% and c by 0.37%.", "The integral of the spin density's size, which is 2.17 μB per atom, changes by −1.68% when squeezed and by +1.58% when stretched, so d ln m/d ln V is 0.82."]}, "run_times": {"this_property": ["r²SCAN relaxation in a fixed cell, 6 runs (52 atoms, 144 k-points, spin-polarised): from 2.3 min (2 steps) to 5.0 min (4 steps) on 16 vCPUs (Intel Xeon), summing to 21 min."]}}